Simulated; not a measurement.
{"formula": "AuSbF6", "space_group": "Fm-3m", "property": "relaxed structure and formation energy", "method": {"name": "r²SCAN", "program": "our DFT code", "known_error": "On oxides and halides in our tests, it missed measured formation enthalpies by 0.07 eV per atom and volumes by 1% on average. Its competing phases and elements may have used any of our builds. Put on one zero, their energies agreed within 0.13 meV per atom in nine of ten, but about one magnetic run in fifty ended in another state."}, "notes": ["A learned potential took the relaxation's first steps, and DFT finished it. No distortion of lower symmetry was looked for, except any that an order of spins or orbitals brings, so the crystal may be unstable against one.", "The values with spin–orbit coupling rest on a further run, with no atom moved. All the others leave it out. In our tests on six compounds, our DFT code and VASP differed by 0.01 eV per atom on average in the coupling's effect on the formation energy.", "The hull is built from a list of measured and predicted phases of these elements, in the same method. Most of those were relaxed by a learned potential and then loosely by DFT, which in a few left the potential's cell as it was.", "In our tests the cohesive energies of 22 transition metals missed by 0.4 eV per atom on average, and a compound carries its elements' errors in proportion.", "The formation energy is relative to fcc Au, rhombohedral Sb and F₂ molecules.", "Our list of phases has no other structure of this formula, so none was compared.", "With spin–orbit coupling a gap in r²SCAN is usually too narrow, so it needn't be nearer the real one than the gap without."], "caution": "Some of these results are doubtful; see the notes after them.", "structure": {"cell": {"a": 8.735}, "sites": [["Au", "4a", 0, 0, 0], ["Sb", "4b", 0.5, 0.5, 0.5], ["F", "24e", 0.2821, 0, 0]], "relaxed_in": "r²SCAN", "before_relaxation": {"source": "a calculated one from the Alexandria database", "space_group": "Fm-3m", "cell": {"a": 8.799}, "sites": [["Au", "4a", 0, 0, 0], ["Sb", "4b", 0.5, 0.5, 0.5], ["F", "24e", 0.28, 0, 0]]}}, "values": {"formation_energy_eV_per_atom": -1.93, "energy_above_hull_meV_per_atom": 83, "cohesive_energy_eV_per_atom": 3.33, "band_gap_eV": 0.79, "gap_is_direct": true, "least_direct_gap_eV": 0.79, "density_g_per_cm3": 4.31, "volume_Å3_per_atom": 20.83, "magnetic_order": "none", "formation_energy_with_spin_orbit_eV_per_atom": -1.904, "band_gap_with_spin_orbit_eV": 0.45, "least_direct_gap_with_spin_orbit_eV": 0.45, "dimensions_of_bonding": 3, "is_polar": false, "nearest_neighbours_Å": {"Sb–F": 1.9, "Au–F": 2.46}, "neighbours": {"Au": "6 F at 2.46 Å [AuF₆ octahedron]", "Sb": "6 F at 1.90 Å [SbF₆ octahedron]", "F": "1 Sb at 1.90 Å and 1 Au at 2.46 Å (Sb–F–Au 180°)"}, "lowest_mixture_of_other_formulas": [{"formula": "AuSb2F12", "space_group": "P-1", "share_of_atoms": 0.938, "formation_energy_eV_per_atom": -2.147, "structure_is_by_analogy": true}, {"formula": "Au", "share_of_atoms": 0.062}], "energy_above_that_mixture_meV_per_atom": 83}, "notes_on_the_results": {"notes": ["Through its 6 F, Au shares corners with 6 Sb. Through its 6 F, Sb shares corners with 6 Au.", "No moments survive from a start with parallel spins.", "The band gap is direct, at Γ. The valence bands are as high at X, to within 0.01 eV.", "In our tests on compounds of Rh, Ir, Pd, Pt or Au with oxygen or a halogen, so narrow a gap in r²SCAN was typically 45 to 65% narrower than HSE06's, which may itself be too wide."]}, "run_times": {"relaxation_and_ground_state": ["The learned potential PET-MAD, first guess at the structure, which DFT may not use (8 atoms): 15 s on 4 vCPUs (Intel Xeon).", "Our DFT code, r²SCAN single point, 3 runs (8 atoms): from 7 s (6×6×6 k-mesh) to 9 s (4×4×4 k-mesh, spin-polarised) on 4 vCPUs (AMD EPYC), summing to 23 s.", "Our DFT code, r²SCAN relaxation, 2 runs (8 atoms): 7 s (6×6×6 k-mesh, 2 steps) and 10 s (5×5×5 k-mesh, 6 steps) on 4 vCPUs (AMD EPYC).", "Our DFT code, r²SCAN single point with band energies, 2 runs (8 atoms, 5×5×5 k-mesh): 6 s (bands at 11 k-points) and 9 s (bands at 47 k-points) on 4 vCPUs (AMD EPYC).", "Our DFT code, r²SCAN+SOC single point with band energies (8 atoms, 4×4×4 k-mesh, bands at 8 k-points): 15 s on 4 vCPUs (AMD EPYC).", "Our DFT code, r²SCAN+SOC single point with band energies (8 atoms, 4×4×4 k-mesh, with a search for the band edges over many further k-points): 10 s on 16 vCPUs (AMD EPYC).", "Together these used 8.3 vCPU-minutes."]}}